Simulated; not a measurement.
{"formula": "ZnGa3ON3", "space_group": "P1", "property": "point defect", "of": {"defect": "Mn on Zn's site", "site": ["Zn", "1a", 0.4902, 0.496, 0.4992]}, "method": {"name": "r²SCAN supercell at one k-point, searched from several starting structures in PBEsol, relaxed in VASP, given its energies by single points in our DFT code, corrected for its size, and set against HSE06's band edges", "program": "VASP 6.6.1 for the supercells' structures, with our DFT code for their energies, our DFT code for the band edges and the permittivity, and pydefect 0.10.1 for the correction", "known_error": "Twenty-nine levels of Ti to Cu, nearly all in tetrahedral semiconductors, were 0.2 eV from measured ones on average, but both in gaps of over 3.5 eV were 0.8 too high; formation energies were 0.5 eV off for Schottky and Frenkel pairs, nearly all in halides, and a like calculation of neutral oxygen vacancies was 0.8 eV off. All those tests but the oxygen vacancies' had VASP's energies for the supercells, and not our DFT code's. The cells weren't relaxed again in our DFT code, which would usually change the energies only slightly. A capture's relaxation and emission peak are more sensitive to that."}, "notes": ["Where Mn has a partly filled d or f shell, its levels are less sure, since r²SCAN misplaces such a shell.", "The remaining notes are on the crystal's structure and ground state.", "The gap of an oxide of Zn, Cd, In or tetravalent Sn in r²SCAN is often half the real one."], "caution": "Some of these results are doubtful; see the notes after them.", "values": {"host_band_gap_eV": 2.61, "stable_charges": [2, 1, 0], "transition_levels": [{"charges": "+2/+1", "above_valence_band_eV": 0.7, "below_conduction_band_eV": 1.91}, {"charges": "+1/0", "above_valence_band_eV": 1.4, "below_conduction_band_eV": 1.21}], "formation_energy_with_fermi_level_at_valence_band_top_eV": {"+3": -1.39, "+2": -1.59, "+1": -0.89, "0": 0.51}, "formation_energy_with_fermi_level_in_mid_gap_eV": 0.41, "growth_for_these_energies": {"chemical_potentials_from_elements_at_0_K_eV": {"Mn": -0.5, "Zn": 0.0}, "in_equilibrium_with": ["the phases into which the crystal would decompose, in its place", "elemental Zn", "solid GaN from the Materials Project", "solid ZnGaON from our own calculations", "solid MnO from the Materials Project", "solid ZnGa₂O₄ from the Materials Project"]}, "unpaired_electrons": {"+2": 3, "+1": 4, "0": 5}, "capture_of_a_carrier": {"charge_before": 0, "captures": "hole", "zero_phonon_line_eV": 1.4, "relaxation_energy_eV": null, "mean_phonon_energy_meV": null, "huang_rhys_factor": null, "classical_barrier_to_nonradiative_capture_eV": null, "emission_peak_if_radiative_eV": null, "emission_width_at_300_K_eV": null}}, "structure": {"cell": {"a": 6.395, "b": 6.395, "c": 10.393, "alpha": 90.03, "beta": 90.05, "gamma": 119.99}, "sites": [["Zn", "1a", 0, 0, 0], ["Zn", "1a", 0.1609, 0.8238, 0.2469], ["Zn", "1a", 0.4902, 0.496, 0.4992], ["Zn", "1a", 0.6615, 0.8387, 0.7503], ["Ga", "1a", 0.1494, 0.3239, 0.7559], ["Ga", "1a", 0.1569, 0.3376, 0.2557], ["Ga", "1a", 0.1579, 0.8303, 0.7543], ["Ga", "1a", 0.4832, 0.9973, 0.0055], ["Ga", "1a", 0.4829, 0.487, 0.0044], ["Ga", "1a", 0.5011, 0.0031, 0.5057], ["Ga", "1a", 0.6481, 0.828, 0.2561], ["Ga", "1a", 0.6577, 0.3231, 0.7541], ["Ga", "1a", 0.6584, 0.3285, 0.2543], ["Ga", "1a", 0.983, 0.4841, 0.5039], ["Ga", "1a", 0.985, 0.0023, 0.5061], ["Ga", "1a", 0.9913, 0.4963, 0.0042], ["O", "1a", 0.1554, 0.8286, 0.4501], ["O", "1a", 0.4846, 0.4846, 0.7016], ["O", "1a", 0.6442, 0.8216, 0.9498], ["O", "1a", 0.9831, 1.0011, 0.1995], ["N", "1a", 0.1498, 0.326, 0.4403], ["N", "1a", 0.1599, 0.338, 0.9402], ["N", "1a", 0.16, 0.8228, 0.9407], ["N", "1a", 0.4841, 0.9993, 0.69], ["N", "1a", 0.4898, 0.4957, 0.1915], ["N", "1a", 0.4992, 0.0016, 0.1899], ["N", "1a", 0.6564, 0.3294, 0.9406], ["N", "1a", 0.6594, 0.3262, 0.4404], ["N", "1a", 0.6602, 0.8367, 0.441], ["N", "1a", 0.9837, 0.4865, 0.19], ["N", "1a", 0.9896, 0.4962, 0.6905], ["N", "1a", 0.9998, 0.9996, 0.6908]], "relaxed_in": "r²SCAN", "starting_structure": "a calculated one from the Open Quantum Materials Database"}, "ground_state": {"method": "r²SCAN", "program": "our DFT code", "energy_above_hull_meV_per_atom": 32, "magnetic_order": "none"}, "notes_on_the_results": {"notes": ["Charges from +3 to −1 were calculated, in a supercell of 96 atoms whose images lie 11.1 Å apart. There, at one mean-value k-point, away from Γ, VASP relaxed 30 defect structures with PBEsol, and then, with r²SCAN, the best at each charge that the defect held. A relaxation stops, often at its first step in the second functional, once it is predicted to gain under 4 meV more in the first or 8 meV in the second, and that gain is counted. One that runs out of steps may have up to 50 meV left. The size correction (after Kumagai and Oba) uses a static permittivity of 9.6 to 10.9 by axis. Of three sites it is on the one that is lowest at a charge of +3, by 0.94 and 0.98 eV in PBEsol. Its other charges were started only there, and on another site its levels may differ. Of the four sites that Zn has, only three were calculated.", "Aligned by the mean electrostatic potential, HSE06's valence-band top lies 0.64 eV below r²SCAN's, and its conduction-band bottom 0.30 eV above r²SCAN's, whose gap is 1.67 eV with the supercell's settings. Unless it is said below, a deep level stays put while those edges move, so its depth changes by that edge's shift.", "The formation energies and levels are from single points in our DFT code with r²SCAN, at the same k-point, on the structures that VASP relaxed: the perfect cell's and the defect's at charges of +3, +2, +1, 0 and −1. The elements' energies are our DFT code's too, as the chemical potentials are. The structures, the spins, the orbitals that decide which states count and the relaxation that follows a capture are VASP's. So are r²SCAN's own gap and band edges above.", "At a charge of +2, with three unpaired electrons and 86% of the atoms' spin on one Mn, it has 3 N at 1.86 Å and 1 O at 1.99 Å, where Zn had 3 N at 1.98 Å and 1 O at 2.10 Å. At a charge of +1, with four unpaired electrons and 92% of the atoms' spin on one Mn, it has 3 N at 1.91 to 1.97 Å and 1 O at 2.08 Å, where Zn had 3 N at 1.98 Å and 1 O at 2.10 Å. At a charge of 0, with five unpaired electrons and 94% of the atoms' spin on one Mn, it has 3 N at 2.04 Å and 1 O at 2.10 Å, where Zn had 3 N at 1.98 Å and 1 O at 2.10 Å.", "By these energies the crystal can't form from N₂ and O₂ at 1000 K and 1 bar (−1.03 eV for N and −1.10 eV for O), so, of the growths that its competing phases allow, the one that needs the least of those gases is taken, whether or not it is the best. These energies put the crystal 32 meV per atom above its competing phases of other formulas, so it is taken as level with them, which narrows the chemical potentials' range or fixes them.", "At a charge of 0 the defect can capture a hole from the valence-band top, which frees 1.40 eV. The energy that the atoms then give to phonons is uncertain, since before they move the captured carrier may lie partly in a band, so it isn't given, and nor is what follows from it. Any error in HSE06's gap passes into these energies. Transitions within Mn's own d or f shells weren't calculated.", "With the Fermi level at the valence-band top, the formation energy is 7.57 eV at a charge of −1. By these runs that charge is never stable, and in a larger cell the defect may not keep it.", "With the Fermi level less than 0.89 eV above the valence-band top its energy is below zero, so it would form until it had pushed the Fermi level back.", "The size correction reaches 1.8 eV, so the energy at a charge of +3 is less sure. Only the nearest neighbours are listed, so longer bonds may be left out. HSE06 often makes so wide a gap too narrow, by a few tenths of an eV or, in the widest, by over 2 eV, so levels may lie further from one edge or both than is given, and one just inside the true gap may be missed. The edges' error also passes into the formation energies of charged states, and of those with a shallow or localised carrier."]}, "run_times": {"this_property": ["Our DFT code, r²SCAN single point (32 atoms, 32 k-points): 27 s on 4 vCPUs (Intel Xeon 6975P-C).", "Our DFT code, HSE06 single point (32 atoms, 32 k-points): 8.1 min on 16 vCPUs (AMD EPYC).", "Our DFT code, r²SCAN single point with band energies (32 atoms, 60 k-points, bands at 4 k-points): 56 s on 16 vCPUs (Intel Xeon).", "Our DFT code, r²SCAN DFPT Γ-point phonons, permittivity and Born charges with their ground state (32 atoms, 60 k-points, 120-point k-mesh for the density and further k-points of its own for the field's response): 13 min on 16 vCPUs (AMD EPYC).", "pydefect, finite-size charge corrections, 33 runs: 2 to 3 s each on 4 vCPUs (AMD EPYC), summing to 81 s.", "Our DFT code, r²SCAN single point, 6 runs (96 atoms, 1 k-point): from 35 s (charged cell) to 3.1 min (spin-polarised) on 4 vCPUs (Intel Xeon), summing to 8.5 min.", "Its runs, timed or not, include those on the perfect crystal, and any on an element, but not those behind its hull of competing phases."]}}